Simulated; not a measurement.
{"formula": "Rb2NaMn3F12", "space_group": "P-1", "property": "orbital make-up of the electronic states", "method": {"name": "r²SCAN+U (U = 1.7 eV on Mn), with Löwdin's projections of the states", "program": "our DFT code", "known_error": "In our tests on eleven compounds of Cr to Ni, VASP's U, which acts on other orbitals than our DFT code's, gave the d states 1 to 9 points more of the valence edge, in one made the lowest empty state another band's, and moved the d states' centre up by up to 0.4 eV and the anion's p down by up to 0.6 in the five where those were compared, while another choice of orbitals often changes a share by 10 to 60% of itself."}, "notes": ["Our DFT code projects the states on free atoms' orbitals, made orthogonal by Löwdin's method, and our own script averages over energy, so counts and shares are approximate.", "A shell's centre is the mean energy of the middle 80% of its filled states, over all its element's atoms, and its marks are the means around their 10% and 90% points. Its count includes its share of the bonds, so a formally empty shell has one too.", "What a shell has below the lowest energy that is counted, as in the 2s bands of N, O and F, is left out, so its count can be short.", "Energies are from the valence-band top, and states are counted down to −12 eV, or −17 for Rb 4p. A shell may have gaps between its marks, so its centre is a mean and needn't be a level. Weight in a distant band can pull a mark far out, and the centre too.", "The U lowers the filled states of the shell that it acts on and raises the empty ones, so these figures depend on its size.", "The shares of the highest filled and the lowest empty state are means over any states that are degenerate with them. Those within 0.3 eV can differ, since a flatter band nearby can outweigh that state.", "The rest of the states lies in shells that aren't named, such as most elements' outer s, or in no orbital, as between the atoms. Most metals' empty p shells aren't projected on, so their neighbours' counts and shares take in part of that weight.", "These states are calculated without spin–orbit coupling, which would split Rb 4p.", "The remaining notes are on the crystal's structure and ground state.", "In our tests on five chlorides and bromides, the gap in r²SCAN with a U was up to 1.5 eV too narrow. We have tested no fluoride, whose gap may be several eV too narrow.", "r²SCAN+U can choose the wrong magnetic order, or give one to a crystal that really has none."], "caution": "The crystal's structure or ground state is in some doubt; see the notes after the results.", "values": {"filled_shells": {"Rb 4p": {"electrons_per_atom": 6.0, "centre_eV": -8.77, "lower_mark_eV": -8.9, "upper_mark_eV": -8.7}, "Mn 3d": {"electrons_per_atom": 4.8, "centre_eV": -3.69, "lower_mark_eV": -6.0, "upper_mark_eV": -1.1}, "F 2p": {"electrons_per_atom": 5.7, "centre_eV": -3.76, "lower_mark_eV": -5.6, "upper_mark_eV": -2.3}}, "shares_within_0.3_eV_of_the_valence_band_top_percent": {"Mn 3d": 55, "F 2p": 41, "the rest": 4}, "shares_within_0.3_eV_of_the_conduction_band_bottom_percent": {"Mn 3d": 63, "F 2p": 33, "the rest": 4}, "shares_of_the_highest_filled_state_percent": {"Mn 3d": 55, "F 2p": 40, "the rest": 5}, "shares_of_the_lowest_empty_state_percent": {"Mn 3d": 64, "F 2p": 32, "the rest": 5}, "other_spins_edge_below_the_valence_band_top_eV": 2.36, "other_spins_edge_above_the_conduction_band_bottom_eV": 1.89, "top_and_bottom_have_opposite_spins": false}, "structure": {"cell": {"a": 7.113, "b": 7.503, "c": 10.136, "alpha": 90.03, "beta": 94.07, "gamma": 90.89}, "sites": [["Rb", "2i", 0.0155, 0.2529, 0.3931], ["Rb", "2i", 0.4721, 0.2699, 0.1389], ["Na", "2i", 0.2108, 0.7697, 0.2544], ["Mn", "1a", 0, 0, 0], ["Mn", "1c", 0, 0.5, 0], ["Mn", "1f", 0.5, 0, 0.5], ["Mn", "1h", 0.5, 0.5, 0.5], ["Mn", "2i", 0.3119, 0.2535, 0.7844], ["F", "2i", 0.0875, 0.7684, 0.0176], ["F", "2i", 0.0887, 0.2201, 0.6871], ["F", "2i", 0.1163, 0.4659, 0.1648], ["F", "2i", 0.1294, 0.0531, 0.1594], ["F", "2i", 0.2253, 0.4459, 0.9227], ["F", "2i", 0.2536, 0.0691, 0.902], ["F", "2i", 0.2494, 0.9504, 0.4608], ["F", "2i", 0.2713, 0.5723, 0.4274], ["F", "2i", 0.3663, 0.4491, 0.6758], ["F", "2i", 0.4554, 0.0595, 0.6748], ["F", "2i", 0.4434, 0.2675, 0.4338], ["F", "2i", 0.4569, 0.7134, 0.1282]], "relaxed_in": "r²SCAN+U (U = 1.7 eV on Mn)", "starting_structure": "a calculated one from the Materials Project"}, "ground_state": {"method": "r²SCAN+U", "program": "our DFT code", "energy_above_hull_meV_per_atom": 0, "magnetic_order": "ferromagnetic", "kind_of_order_is_decided_in_this_method": false}, "notes_on_the_results": {"notes": ["The highest energy at which Rb 4p holds most of the states is −8.66 eV, and the next band begins 1.85 eV above that.", "The remaining notes are on the crystal's structure and ground state.", "The magnetic order is undecided, since the lowest states are too close to rank with confidence.", "The electrons with a U may settle in several states, and this is the lowest that a search found in this cell."]}, "run_times": {"this_property": ["Our DFT code, r²SCAN+U single point with density of states (36 atoms, 48 k-points, 384-point k-mesh for the density of states, spin-polarised): 6.5 min on 16 vCPUs (AMD EPYC)."]}}